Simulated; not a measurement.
{"material": "amorphous Al₀.₆Si₀.₄O₀.₃₈N₀.₈₈ on 4H-SiC", "family": "amorphous insulators on GaN and silicon carbide", "design": {"channel": "4H-SiC", "host": "Al", "guest": "Si", "share": 0.4, "nitrogen": 0.7}, "what": "one periodic stack of amorphous Al₀.₆Si₀.₄O₀.₃₈N₀.₈₈ and 4H-SiC(0001), with two interfaces", "formula": "Al33C120H24N55O23Si142", "method": "Quenched from the melt with the learned potential PET-MAD, and partly relaxed in r²SCAN with the channel's inner planes held. The barriers use this stack's line-up, HSE06 edges for the channel, and dielectric-dependent PBE0 edges for the vibrating glass. The channel is two mirrored halves, whose backs are capped with hydrogen and face each other across a gap.", "check_against_measurements": {"summary": "Barriers for holes were compared with 18 photoemission values from three groups, mostly of simple oxides on GaN. A change of insulator within one group's values was 0.63 eV off, against 1.03 eV for predicting no change, but among the metal oxides alone it was hardly better than predicting no change. Barriers for electrons failed the same check (1.6 eV off, no better than no change), and oxynitrides, the interface's own dipole and the other properties are unchecked.", "properties": {"barrier for holes": {"bar": "missed, with an error in a change of 0.63 eV, where 0.5 was allowed and predicting no change gives 1.03", "least_change_taken_as_resolved": "0.65 eV"}}, "failed": {"barrier for electrons": "an error in a change of 1.63 eV, against a bar of 0.50 and 1.60 for predicting no change"}}, "known_limit": "Against 12 measured cases on GaN and SiC, ten of this method's conduction edges were within about 0.8 eV, as often high as low. MgO's was about 3 eV too low, and that of an oxide of Al and Ti 1.5 eV too high. So a change in the barrier for electrons between insulators was no better than predicting none.", "caveats": ["By our own rule, a cell is partly crystallised if its cations' strongest Bragg peak is over half a perfect crystal's. Glassy ones have 0.15 to 0.4 of it, and some lie between.", "The hybrid's gaps of these glasses can miss those of real films by about 2 eV either way. Silica's is 9.9 eV against a measured 8.9 (Afanas'ev and Stesmans, 2000), and MgO's barriers on GaN are 2.3 eV for holes and 0.1 for electrons, against a measured 1.2 and 2.8 (Supardan and colleagues, 2019)."], "quench_ps": 13.8, "partly_crystallised": false, "strongest_bragg_peak_of_the_cations": 0.286, "barriers_ev": {"electrons": 0.674, "holes": 1.154}, "r2scan_gap_at_one_k_point_ev": 2.864, "largest_force_left_ev_angstrom": 0.07, "structure_from_learned_potential": {"lattice_angstrom": [[9.228, 5.328, 0.0], [-9.228, 5.328, 0.0], [0.0, 0.0, 45.712]], "sites_fractional": [["Si", 0.0016, 0.5043, 0.5979], ["Si", 0.1682, 0.8367, 0.5972], ["Si", 0.0037, 0.9997, 0.6007], ["Si", 0.1613, 0.3337, 0.6019], ["Si", 0.3377, 0.6686, 0.6019], ["Si", 0.3356, 0.1731, 0.6009], ["Si", 0.4991, 0.5014, 0.5995], ["Si", 0.6734, 0.8396, 0.6003], ["Si", 0.4984, 0.9999, 0.599], ["Si", 0.668, 0.3384, 0.6008], ["Si", 0.836, 0.669, 0.5966], ["Si", 0.8334, 0.1696, 0.5977], ["C", 0.1711, 0.6691, 0.5857], ["C", 0.3347, 0.0051, 0.5852], ["C", 0.1671, 0.1702, 0.5871], ["C", 0.33, 0.4994, 0.587], ["C", 0.5027, 0.8341, 0.5865], ["C", 0.5017, 0.3362, 0.586], ["C", 0.6672, 0.6699, 0.5854], ["C", 0.838, 0.0042, 0.5861], ["C", 0.6662, 0.169, 0.586], ["C", 0.8341, 0.5006, 0.5849], ["C", 0.0019, 0.8363, 0.5841], ["C", 0.0002, 0.3363, 0.5856], ["Si", 0.168, 0.667, 0.5444], ["Si", 0.3337, 0.0014, 0.5443], ["Si", 0.1669, 0.1675, 0.5452], ["Si", 0.3322, 0.4996, 0.5452], ["Si", 0.5002, 0.8328, 0.5449], ["Si", 0.5001, 0.3335, 0.5448], ["Si", 0.6662, 0.6673, 0.5443], ["Si", 0.8341, 0.0003, 0.5445], ["Si", 0.6662, 0.1671, 0.5445], ["Si", 0.833, 0.4995, 0.544], ["Si", 0.0004, 0.8344, 0.5437], ["Si", 0.0006, 0.3338, 0.5442], ["C", 0.1667, 0.5, 0.5308], ["C", 0.3333, 0.8333, 0.5308], ["C", 0.1667, 1.0, 0.5308], ["C", 0.3333, 0.3333, 0.5308], ["C", 0.5, 0.6667, 0.5308], ["C", 0.5, 0.1667, 0.5308], ["C", 0.6667, 0.5, 0.5308], ["C", 0.8333, 0.8333, 0.5308], ["C", 0.6667, 1.0, 0.5308], ["C", 0.8333, 0.3333, 0.5308], ["C", 0.0, 0.6667, 0.5308], ["C", 0.0, 0.1667, 0.5308], ["Si", 0.1667, 0.5, 0.4893], ["Si", 0.3333, 0.8333, 0.4893], ["Si", 0.1667, 1.0, 0.4893], ["Si", 0.3333, 0.3333, 0.4893], ["Si", 0.5, 0.6667, 0.4893], ["Si", 0.5, 0.1667, 0.4893], ["Si", 0.6667, 0.5, 0.4893], ["Si", 0.8333, 0.8333, 0.4893], ["Si", 0.6667, 1.0, 0.4893], ["Si", 0.8333, 0.3333, 0.4893], ["Si", 0.0, 0.6667, 0.4893], ["Si", 0.0, 0.1667, 0.4893], ["C", 0.1667, 0.6667, 0.4755], ["C", 0.3333, 0.0, 0.4755], ["C", 0.1667, 0.1667, 0.4755], ["C", 0.3333, 0.5, 0.4755], ["C", 0.5, 0.8333, 0.4755], ["C", 0.5, 0.3333, 0.4755], ["C", 0.6667, 0.6667, 0.4755], ["C", 0.8333, 0.0, 0.4755], ["C", 0.6667, 0.1667, 0.4755], ["C", 0.8333, 0.5, 0.4755], ["C", 0.0, 0.8333, 0.4755], ["C", 0.0, 0.3333, 0.4755], ["Si", 0.1667, 0.6667, 0.4342], ["Si", 0.3333, 0.0, 0.4342], ["Si", 0.1667, 0.1667, 0.4342], ["Si", 0.3333, 0.5, 0.4342], ["Si", 0.5, 0.8333, 0.4342], ["Si", 0.5, 0.3333, 0.4342], ["Si", 0.6667, 0.6667, 0.4342], ["Si", 0.8333, 0.0, 0.4342], ["Si", 0.6667, 0.1667, 0.4342], ["Si", 0.8333, 0.5, 0.4342], ["Si", 0.0, 0.8333, 0.4342], ["Si", 0.0, 0.3333, 0.4342], ["C", 1.0, 0.5, 0.4206], ["C", 0.1667, 0.8333, 0.4206], ["C", 0.0, 0.0, 0.4206], ["C", 0.1667, 0.3333, 0.4206], ["C", 0.3333, 0.6667, 0.4206], ["C", 0.3333, 0.1667, 0.4206], ["C", 0.5, 0.5, 0.4206], ["C", 0.6667, 0.8333, 0.4206], ["C", 0.5, 1.0, 0.4206], ["C", 0.6667, 0.3333, 0.4206], ["C", 0.8333, 0.6667, 0.4206], ["C", 0.8333, 0.1667, 0.4206], ["Si", 1.0, 0.5, 0.3792], ["Si", 0.1667, 0.8333, 0.3792], ["Si", 0.0, 0.0, 0.3792], ["Si", 0.1667, 0.3333, 0.3792], ["Si", 0.3333, 0.6667, 0.3792], ["Si", 0.3333, 0.1667, 0.3792], ["Si", 0.5, 0.5, 0.3792], ["Si", 0.6667, 0.8333, 0.3792], ["Si", 0.5, 1.0, 0.3792], ["Si", 0.6667, 0.3333, 0.3792], ["Si", 0.8333, 0.6667, 0.3792], ["Si", 0.8333, 0.1667, 0.3792], ["C", 0.1667, 0.6667, 0.3654], ["C", 0.3333, 0.0, 0.3654], ["C", 0.1667, 0.1667, 0.3654], ["C", 0.3333, 0.5, 0.3654], ["C", 0.5, 0.8333, 0.3654], ["C", 0.5, 0.3333, 0.3654], ["C", 0.6667, 0.6667, 0.3654], ["C", 0.8333, 0.0, 0.3654], ["C", 0.6667, 0.1667, 0.3654], ["C", 0.8333, 0.5, 0.3654], ["C", 0.0, 0.8333, 0.3654], ["C", 0.0, 0.3333, 0.3654], ["H", 0.1667, 0.6667, 0.342], ["H", 0.3333, 0.0, 0.342], ["H", 0.1667, 0.1667, 0.342], ["H", 0.3333, 0.5, 0.342], ["H", 0.5, 0.8333, 0.342], ["H", 0.5, 0.3333, 0.342], ["H", 0.6667, 0.6667, 0.342], ["H", 0.8333, 0.0, 0.342], ["H", 0.6667, 0.1667, 0.342], ["H", 0.8333, 0.5, 0.342], ["H", 0.0, 0.8333, 0.342], ["H", 0.0, 0.3333, 0.342], ["Si", 0.0004, 0.5025, 0.0023], ["Si", 0.1656, 0.8348, 0.0014], ["Si", 0.0015, 0.0051, 0.0009], ["Si", 0.1737, 0.338, 1.0], ["Si", 0.3303, 0.6698, 0.002], ["Si", 0.3389, 0.1768, 0.9976], ["Si", 0.5013, 0.5076, 0.9977], ["Si", 0.6664, 0.8401, 1.0], ["Si", 0.5027, 0.0076, 0.9974], ["Si", 0.6745, 0.3394, 0.9992], ["Si", 0.8337, 0.6696, 0.0], ["Si", 0.8361, 0.1718, 0.9996], ["C", 0.1654, 0.6698, 0.0154], ["C", 0.3342, 0.0053, 0.0116], ["C", 0.1713, 0.1721, 0.0136], ["C", 0.3353, 0.5037, 0.014], ["C", 0.4999, 0.8387, 0.0135], ["C", 0.5055, 0.3413, 0.0124], ["C", 0.6666, 0.6721, 0.0125], ["C", 0.8328, 0.0043, 0.0137], ["C", 0.6696, 0.1704, 0.0138], ["C", 0.8352, 0.5046, 0.0145], ["C", 0.001, 0.837, 0.0144], ["C", 0.0044, 0.3355, 0.0135], ["Si", 0.1662, 0.6672, 0.056], ["Si", 0.334, 0.0017, 0.0542], ["Si", 0.1682, 0.1679, 0.0549], ["Si", 0.3337, 0.4999, 0.0552], ["Si", 0.5005, 0.8351, 0.0549], ["Si", 0.5011, 0.335, 0.0541], ["Si", 0.666, 0.6671, 0.0545], ["Si", 0.8325, 0.0007, 0.0551], ["Si", 0.667, 0.1669, 0.0547], ["Si", 0.8331, 0.5005, 0.0553], ["Si", 0.0003, 0.8339, 0.0553], ["Si", 0.0007, 0.3331, 0.0552], ["C", 0.1667, 0.5, 0.0687], ["C", 0.3333, 0.8333, 0.0687], ["C", 0.1667, 1.0, 0.0687], ["C", 0.3333, 0.3333, 0.0687], ["C", 0.5, 0.6667, 0.0687], ["C", 0.5, 0.1667, 0.0687], ["C", 0.6667, 0.5, 0.0687], ["C", 0.8333, 0.8333, 0.0687], ["C", 0.6667, 1.0, 0.0687], ["C", 0.8333, 0.3333, 0.0687], ["C", 0.0, 0.6667, 0.0687], ["C", 0.0, 0.1667, 0.0687], ["Si", 0.1667, 0.5, 0.1102], ["Si", 0.3333, 0.8333, 0.1102], ["Si", 0.1667, 1.0, 0.1102], ["Si", 0.3333, 0.3333, 0.1102], ["Si", 0.5, 0.6667, 0.1102], ["Si", 0.5, 0.1667, 0.1102], ["Si", 0.6667, 0.5, 0.1102], ["Si", 0.8333, 0.8333, 0.1102], ["Si", 0.6667, 1.0, 0.1102], ["Si", 0.8333, 0.3333, 0.1102], ["Si", 0.0, 0.6667, 0.1102], ["Si", 0.0, 0.1667, 0.1102], ["C", 0.1667, 0.6667, 0.124], ["C", 0.3333, 0.0, 0.124], ["C", 0.1667, 0.1667, 0.124], ["C", 0.3333, 0.5, 0.124], ["C", 0.5, 0.8333, 0.124], ["C", 0.5, 0.3333, 0.124], ["C", 0.6667, 0.6667, 0.124], ["C", 0.8333, 0.0, 0.124], ["C", 0.6667, 0.1667, 0.124], ["C", 0.8333, 0.5, 0.124], ["C", 0.0, 0.8333, 0.124], ["C", 0.0, 0.3333, 0.124], ["Si", 0.1667, 0.6667, 0.1653], ["Si", 0.3333, 0.0, 0.1653], ["Si", 0.1667, 0.1667, 0.1653], ["Si", 0.3333, 0.5, 0.1653], ["Si", 0.5, 0.8333, 0.1653], ["Si", 0.5, 0.3333, 0.1653], ["Si", 0.6667, 0.6667, 0.1653], ["Si", 0.8333, 0.0, 0.1653], ["Si", 0.6667, 0.1667, 0.1653], ["Si", 0.8333, 0.5, 0.1653], ["Si", 0.0, 0.8333, 0.1653], ["Si", 0.0, 0.3333, 0.1653], ["C", 1.0, 0.5, 0.1789], ["C", 0.1667, 0.8333, 0.1789], ["C", 0.0, 0.0, 0.1789], ["C", 0.1667, 0.3333, 0.1789], ["C", 0.3333, 0.6667, 0.1789], ["C", 0.3333, 0.1667, 0.1789], ["C", 0.5, 0.5, 0.1789], ["C", 0.6667, 0.8333, 0.1789], ["C", 0.5, 1.0, 0.1789], ["C", 0.6667, 0.3333, 0.1789], ["C", 0.8333, 0.6667, 0.1789], ["C", 0.8333, 0.1667, 0.1789], ["Si", 1.0, 0.5, 0.2203], ["Si", 0.1667, 0.8333, 0.2203], ["Si", 0.0, 0.0, 0.2203], ["Si", 0.1667, 0.3333, 0.2203], ["Si", 0.3333, 0.6667, 0.2203], ["Si", 0.3333, 0.1667, 0.2203], ["Si", 0.5, 0.5, 0.2203], ["Si", 0.6667, 0.8333, 0.2203], ["Si", 0.5, 1.0, 0.2203], ["Si", 0.6667, 0.3333, 0.2203], ["Si", 0.8333, 0.6667, 0.2203], ["Si", 0.8333, 0.1667, 0.2203], ["C", 0.1667, 0.6667, 0.2341], ["C", 0.3333, 0.0, 0.2341], ["C", 0.1667, 0.1667, 0.2341], ["C", 0.3333, 0.5, 0.2341], ["C", 0.5, 0.8333, 0.2341], ["C", 0.5, 0.3333, 0.2341], ["C", 0.6667, 0.6667, 0.2341], ["C", 0.8333, 0.0, 0.2341], ["C", 0.6667, 0.1667, 0.2341], ["C", 0.8333, 0.5, 0.2341], ["C", 0.0, 0.8333, 0.2341], ["C", 0.0, 0.3333, 0.2341], ["H", 0.1667, 0.6667, 0.2575], ["H", 0.3333, 0.0, 0.2575], ["H", 0.1667, 0.1667, 0.2575], ["H", 0.3333, 0.5, 0.2575], ["H", 0.5, 0.8333, 0.2575], ["H", 0.5, 0.3333, 0.2575], ["H", 0.6667, 0.6667, 0.2575], ["H", 0.8333, 0.0, 0.2575], ["H", 0.6667, 0.1667, 0.2575], ["H", 0.8333, 0.5, 0.2575], ["H", 0.0, 0.8333, 0.2575], ["H", 0.0, 0.3333, 0.2575], ["Si", 0.2092, 0.2464, 0.8858], ["O", 0.0034, 0.5365, 0.7487], ["N", 0.9301, 0.785, 0.7722], ["N", 0.6857, 0.8436, 0.6388], ["Al", 0.7923, 0.1785, 0.7006], ["O", 0.8333, 0.1763, 0.6347], ["Al", 0.9252, 0.6524, 0.7424], ["N", 0.155, 0.3511, 0.731], ["N", 0.9495, 0.5986, 0.812], ["Si", 0.1548, 0.7678, 0.6998], ["Al", 0.7479, 0.0406, 0.8702], ["Si", 0.0008, 0.1914, 0.7257], ["Si", 0.022, 0.9446, 0.7099], ["N", 0.8425, 0.6702, 0.6342], ["Si", 0.1078, 0.7849, 0.8998], ["N", 0.0054, 0.5009, 0.9642], ["N", 0.013, 0.8583, 0.9121], ["N", 0.8593, 0.9532, 0.8744], ["Si", 0.1579, 0.6509, 0.9522], ["Al", 0.5193, 0.1925, 0.9452], ["Si", 0.2785, 0.9926, 0.8614], ["N", 0.2872, 0.8996, 0.892], ["N", 0.1334, 0.3192, 0.6407], ["O", 0.8741, 0.3453, 0.677], ["O", 0.14, 0.7989, 0.964], ["Al", 0.4987, 0.7524, 0.7257], ["Si", 0.3355, 0.95, 0.8126], ["N", 0.5637, 0.3785, 0.8459], ["Al", 0.6742, 0.6615, 0.6498], ["N", 0.6774, 0.1662, 0.8026], ["Al", 0.7785, 0.1566, 0.7713], ["O", 0.1843, 0.3234, 0.9618], ["Al", 0.6288, 0.1645, 0.6558], ["N", 0.6715, 0.5772, 0.7965], ["N", 0.4603, 0.9094, 0.7362], ["Al", 0.3322, 0.3744, 0.7227], ["N", 0.4787, 0.5181, 0.9596], ["N", 0.8671, 0.8398, 0.6886], ["N", 0.1988, 0.6356, 0.6965], ["N", 0.997, 0.0043, 0.9643], ["N", 0.3629, 0.3552, 0.9066], ["Al", 0.4788, 0.0235, 0.7049], ["Si", 0.8545, 0.3567, 0.9487], ["N", 0.3541, 0.3637, 0.6838], ["N", 0.6218, 0.6604, 0.8542], ["Si", 0.9721, 0.2817, 0.6577], ["N", 0.1887, 0.8449, 0.8357], ["Al", 0.1324, 0.8888, 0.7672], ["N", 0.86, 0.2164, 0.7368], ["Al", 0.205, 0.4602, 0.8345], ["Al", 0.0172, 0.1652, 0.9462], ["Al", 0.2012, 0.1994, 0.6625], ["N", 0.6529, 0.911, 0.8394], ["N", 0.6342, 0.0282, 0.6841], ["Al", 0.3863, 0.5389, 0.6636], ["O", 0.1934, 0.7567, 0.7753], ["N", 0.0864, 0.8325, 0.7268], ["Si", 0.3666, 0.807, 0.7654], ["N", 0.1618, 0.8343, 0.635], ["Al", 0.8376, 0.5116, 0.6587], ["N", 0.516, 0.0271, 0.9603], ["O", 0.9936, 0.6667, 0.8746], ["Al", 0.6057, 0.2297, 0.8331], ["N", 0.6734, 0.3444, 0.6389], ["Al", 0.8555, 0.9718, 0.6628], ["Al", 0.4899, 0.7169, 0.8417], ["Si", 0.7119, 0.2348, 0.8967], ["O", 0.7314, 0.2066, 0.8618], ["N", 0.5039, 0.5068, 0.6368], ["Al", 0.4763, 0.6872, 0.9477], ["N", 0.4903, 0.9962, 0.6367], ["Si", 0.0654, 0.6643, 0.8413], ["O", 0.1927, 0.3303, 0.8584], ["Al", 0.5094, 0.3491, 0.8849], ["Al", 0.3316, 0.5057, 0.779], ["Si", 0.6314, 0.9823, 0.8064], ["Si", 0.3426, 0.7726, 0.8963], ["Al", 0.5056, 0.3476, 0.6621], ["O", 0.3039, 0.9187, 0.6865], ["N", 0.9852, 0.0298, 0.7376], ["O", 0.3671, 0.7186, 0.8655], ["N", 0.338, 0.1753, 0.6391], ["Si", 0.5613, 0.5218, 0.8288], ["N", 0.0954, 0.5266, 0.8519], ["O", 0.1549, 0.0609, 0.69], ["N", 0.1582, 0.6571, 0.9143], ["N", 0.4405, 0.4443, 0.7555], ["Si", 0.0179, 0.9986, 0.892], ["O", 0.6455, 0.8448, 0.9625], ["Al", 0.5322, 0.8496, 0.6589], ["N", 0.403, 0.5402, 0.8183], ["O", 0.7365, 0.5548, 0.7365], ["Si", 0.6183, 0.5695, 0.7599], ["N", 0.6971, 0.3387, 0.9621], ["O", 0.6974, 0.0714, 0.9067], ["O", 0.0042, 0.5082, 0.6347], ["O", 0.8807, 0.8099, 0.8279], ["O", 0.8435, 0.6832, 0.9648], ["N", 0.7527, 0.9816, 0.7825], ["O", 0.2837, 0.0181, 0.7857], ["N", 0.4276, 0.0721, 0.8398], ["Si", 0.3558, 0.3521, 0.9448], ["Si", 0.7657, 0.8262, 0.8487], ["Al", 0.1596, 0.5276, 0.7292], ["N", 0.3373, 0.6413, 0.7527], ["Al", 0.0634, 0.5657, 0.7859], ["N", 0.3114, 0.6662, 0.9651], ["O", 0.1502, 0.4642, 0.7957], ["N", 0.9496, 0.1564, 0.6852], ["N", 0.4414, 0.8738, 0.7997], ["N", 0.6568, 0.7367, 0.7429], ["Al", 0.3242, 0.9995, 0.6504], ["Al", 0.9849, 0.8416, 0.9507], ["Al", 0.1612, 0.6537, 0.6544], ["O", 0.5207, 0.1937, 0.6854], ["Si", 0.8566, 0.6873, 0.8034], ["O", 0.4717, 0.7836, 0.9167], ["N", 0.1847, 0.0775, 0.8724], ["N", 0.0091, 0.6913, 0.6762], ["N", 0.5294, 0.696, 0.6877], ["N", 0.0033, 0.9797, 0.6386], ["Al", 0.8259, 0.8931, 0.7606], ["N", 0.5631, 0.2395, 0.9055], ["N", 0.3637, 0.2086, 0.96], ["Si", 0.9945, 0.8121, 0.651], ["N", 0.8721, 0.3681, 0.911], ["Al", 0.6971, 0.6787, 0.7058], ["N", 0.3391, 0.6706, 0.6408], ["Al", 0.6644, 0.0127, 0.9448], ["Al", 0.0185, 0.5035, 0.8882], ["N", 0.8507, 0.1834, 0.9599], ["N", 0.0604, 0.1617, 0.9084], ["O", 0.6841, 0.5388, 0.6793]]}, "structure_after_r2scan": {"lattice_angstrom": [[9.228, 5.328, 0.0], [-9.228, 5.328, 0.0], [0.0, 0.0, 45.712]], "sites_fractional": [["Si", 0.9986, 0.4996, 0.5977], ["Si", 0.1652, 0.8317, 0.5973], ["Si", 0.0009, 0.9948, 0.6007], ["Si", 0.1584, 0.3287, 0.6019], ["Si", 0.3349, 0.6638, 0.6018], ["Si", 0.3328, 0.1678, 0.6008], ["Si", 0.4965, 0.4967, 0.5996], ["Si", 0.6708, 0.8353, 0.6003], ["Si", 0.4957, 0.9952, 0.5991], ["Si", 0.6651, 0.3329, 0.6009], ["Si", 0.8328, 0.6643, 0.5968], ["Si", 0.8314, 0.1653, 0.5977], ["C", 0.1686, 0.6649, 0.5857], ["C", 0.3322, 0.0006, 0.5852], ["C", 0.1648, 0.1658, 0.5872], ["C", 0.3278, 0.4953, 0.5871], ["C", 0.5005, 0.8303, 0.5865], ["C", 0.4993, 0.3319, 0.586], ["C", 0.6648, 0.6659, 0.5854], ["C", 0.8359, 0.0004, 0.5861], ["C", 0.6642, 0.1648, 0.5861], ["C", 0.8313, 0.4964, 0.585], ["C", 0.9992, 0.8318, 0.5842], ["C", 0.9979, 0.3324, 0.5856], ["Si", 0.1677, 0.6663, 0.5444], ["Si", 0.3333, 0.0007, 0.5443], ["Si", 0.1665, 0.1668, 0.5452], ["Si", 0.3317, 0.4988, 0.5452], ["Si", 0.4999, 0.8321, 0.5449], ["Si", 0.4998, 0.3327, 0.5448], ["Si", 0.6659, 0.6667, 0.5444], ["Si", 0.8339, 0.9997, 0.5446], ["Si", 0.6658, 0.1665, 0.5446], ["Si", 0.8325, 0.4987, 0.544], ["Si", 0.0, 0.8337, 0.5438], ["Si", 0.0002, 0.3332, 0.5443], ["C", 0.1667, 0.5, 0.5308], ["C", 0.3333, 0.8333, 0.5308], ["C", 0.1667, 1.0, 0.5308], ["C", 0.3333, 0.3333, 0.5308], ["C", 0.5, 0.6667, 0.5308], ["C", 0.5, 0.1667, 0.5308], ["C", 0.6667, 0.5, 0.5308], ["C", 0.8333, 0.8333, 0.5308], ["C", 0.6667, 1.0, 0.5308], ["C", 0.8333, 0.3333, 0.5308], ["C", 0.0, 0.6667, 0.5308], ["C", 0.0, 0.1667, 0.5308], ["Si", 0.1667, 0.5, 0.4893], ["Si", 0.3333, 0.8333, 0.4893], ["Si", 0.1667, 1.0, 0.4893], ["Si", 0.3333, 0.3333, 0.4893], ["Si", 0.5, 0.6667, 0.4893], ["Si", 0.5, 0.1667, 0.4893], ["Si", 0.6667, 0.5, 0.4893], ["Si", 0.8333, 0.8333, 0.4893], ["Si", 0.6667, 1.0, 0.4893], ["Si", 0.8333, 0.3333, 0.4893], ["Si", 0.0, 0.6667, 0.4893], ["Si", 0.0, 0.1667, 0.4893], ["C", 0.1667, 0.6667, 0.4755], ["C", 0.3333, 0.0, 0.4755], ["C", 0.1667, 0.1667, 0.4755], ["C", 0.3333, 0.5, 0.4755], ["C", 0.5, 0.8333, 0.4755], ["C", 0.5, 0.3333, 0.4755], ["C", 0.6667, 0.6667, 0.4755], ["C", 0.8333, 0.0, 0.4755], ["C", 0.6667, 0.1667, 0.4755], ["C", 0.8333, 0.5, 0.4755], ["C", 0.0, 0.8333, 0.4755], ["C", 0.0, 0.3333, 0.4755], ["Si", 0.1667, 0.6667, 0.4342], ["Si", 0.3333, 0.0, 0.4342], ["Si", 0.1667, 0.1667, 0.4342], ["Si", 0.3333, 0.5, 0.4342], ["Si", 0.5, 0.8333, 0.4342], ["Si", 0.5, 0.3333, 0.4342], ["Si", 0.6667, 0.6667, 0.4342], ["Si", 0.8333, 0.0, 0.4342], ["Si", 0.6667, 0.1667, 0.4342], ["Si", 0.8333, 0.5, 0.4342], ["Si", 0.0, 0.8333, 0.4342], ["Si", 0.0, 0.3333, 0.4342], ["C", 1.0, 0.5, 0.4206], ["C", 0.1667, 0.8333, 0.4206], ["C", 0.0, 0.0, 0.4206], ["C", 0.1667, 0.3333, 0.4206], ["C", 0.3333, 0.6667, 0.4206], ["C", 0.3333, 0.1667, 0.4206], ["C", 0.5, 0.5, 0.4206], ["C", 0.6667, 0.8333, 0.4206], ["C", 0.5, 1.0, 0.4206], ["C", 0.6667, 0.3333, 0.4206], ["C", 0.8333, 0.6667, 0.4206], ["C", 0.8333, 0.1667, 0.4206], ["Si", 1.0, 0.5, 0.3792], ["Si", 0.1667, 0.8333, 0.3792], ["Si", 0.0, 0.0, 0.3792], ["Si", 0.1667, 0.3333, 0.3792], ["Si", 0.3333, 0.6667, 0.3792], ["Si", 0.3333, 0.1667, 0.3792], ["Si", 0.5, 0.5, 0.3792], ["Si", 0.6667, 0.8333, 0.3792], ["Si", 0.5, 1.0, 0.3792], ["Si", 0.6667, 0.3333, 0.3792], ["Si", 0.8333, 0.6667, 0.3792], ["Si", 0.8333, 0.1667, 0.3792], ["C", 0.1667, 0.6667, 0.3654], ["C", 0.3333, 0.0, 0.3654], ["C", 0.1667, 0.1667, 0.3654], ["C", 0.3333, 0.5, 0.3654], ["C", 0.5, 0.8333, 0.3654], ["C", 0.5, 0.3333, 0.3654], ["C", 0.6667, 0.6667, 0.3654], ["C", 0.8333, 0.0, 0.3654], ["C", 0.6667, 0.1667, 0.3654], ["C", 0.8333, 0.5, 0.3654], ["C", 0.0, 0.8333, 0.3654], ["C", 0.0, 0.3333, 0.3654], ["H", 0.1667, 0.6667, 0.342], ["H", 0.3333, 0.0, 0.342], ["H", 0.1667, 0.1667, 0.342], ["H", 0.3333, 0.5, 0.342], ["H", 0.5, 0.8333, 0.342], ["H", 0.5, 0.3333, 0.342], ["H", 0.6667, 0.6667, 0.342], ["H", 0.8333, 0.0, 0.342], ["H", 0.6667, 0.1667, 0.342], ["H", 0.8333, 0.5, 0.342], ["H", 0.0, 0.8333, 0.342], ["H", 0.0, 0.3333, 0.342], ["Si", 0.9989, 0.4989, 0.0023], ["Si", 0.1648, 0.8308, 0.0015], ["Si", 0.0004, 0.0008, 0.0009], ["Si", 0.1722, 0.3343, 1.0], ["Si", 0.3294, 0.6664, 0.002], ["Si", 0.3378, 0.173, 0.9978], ["Si", 0.4996, 0.5033, 0.9977], ["Si", 0.6652, 0.8359, 0.0002], ["Si", 0.5016, 0.0038, 0.9977], ["Si", 0.6738, 0.336, 0.9993], ["Si", 0.8323, 0.666, 0.0002], ["Si", 0.8352, 0.1682, 0.9999], ["C", 0.1646, 0.6665, 0.0154], ["C", 0.3329, 0.0016, 0.0117], ["C", 0.1699, 0.1687, 0.0136], ["C", 0.3341, 0.5003, 0.014], ["C", 0.4992, 0.8352, 0.0136], ["C", 0.5048, 0.338, 0.0124], ["C", 0.6655, 0.6685, 0.0125], ["C", 0.8321, 0.0008, 0.0136], ["C", 0.6686, 0.1673, 0.014], ["C", 0.8342, 0.5018, 0.0146], ["C", 0.0003, 0.8334, 0.0144], ["C", 0.0034, 0.3327, 0.0135], ["Si", 0.166, 0.6666, 0.056], ["Si", 0.3335, 0.0008, 0.0543], ["Si", 0.168, 0.1673, 0.0549], ["Si", 0.3334, 0.4992, 0.0551], ["Si", 0.5003, 0.8344, 0.0549], ["Si", 0.5011, 0.3346, 0.0542], ["Si", 0.6657, 0.6664, 0.0546], ["Si", 0.8322, 0.0001, 0.0551], ["Si", 0.6669, 0.1663, 0.0548], ["Si", 0.8329, 0.5, 0.0554], ["Si", 0.0002, 0.8333, 0.0553], ["Si", 0.0006, 0.3326, 0.0552], ["C", 0.1667, 0.5, 0.0687], ["C", 0.3333, 0.8333, 0.0687], ["C", 0.1667, 1.0, 0.0687], ["C", 0.3333, 0.3333, 0.0687], ["C", 0.5, 0.6667, 0.0687], ["C", 0.5, 0.1667, 0.0687], ["C", 0.6667, 0.5, 0.0687], ["C", 0.8333, 0.8333, 0.0687], ["C", 0.6667, 1.0, 0.0687], ["C", 0.8333, 0.3333, 0.0687], ["C", 0.0, 0.6667, 0.0687], ["C", 0.0, 0.1667, 0.0687], ["Si", 0.1667, 0.5, 0.1102], ["Si", 0.3333, 0.8333, 0.1102], ["Si", 0.1667, 1.0, 0.1102], ["Si", 0.3333, 0.3333, 0.1102], ["Si", 0.5, 0.6667, 0.1102], ["Si", 0.5, 0.1667, 0.1102], ["Si", 0.6667, 0.5, 0.1102], ["Si", 0.8333, 0.8333, 0.1102], ["Si", 0.6667, 1.0, 0.1102], ["Si", 0.8333, 0.3333, 0.1102], ["Si", 0.0, 0.6667, 0.1102], ["Si", 0.0, 0.1667, 0.1102], ["C", 0.1667, 0.6667, 0.124], ["C", 0.3333, 0.0, 0.124], ["C", 0.1667, 0.1667, 0.124], ["C", 0.3333, 0.5, 0.124], ["C", 0.5, 0.8333, 0.124], ["C", 0.5, 0.3333, 0.124], ["C", 0.6667, 0.6667, 0.124], ["C", 0.8333, 0.0, 0.124], ["C", 0.6667, 0.1667, 0.124], ["C", 0.8333, 0.5, 0.124], ["C", 0.0, 0.8333, 0.124], ["C", 0.0, 0.3333, 0.124], ["Si", 0.1667, 0.6667, 0.1653], ["Si", 0.3333, 0.0, 0.1653], ["Si", 0.1667, 0.1667, 0.1653], ["Si", 0.3333, 0.5, 0.1653], ["Si", 0.5, 0.8333, 0.1653], ["Si", 0.5, 0.3333, 0.1653], ["Si", 0.6667, 0.6667, 0.1653], ["Si", 0.8333, 0.0, 0.1653], ["Si", 0.6667, 0.1667, 0.1653], ["Si", 0.8333, 0.5, 0.1653], ["Si", 0.0, 0.8333, 0.1653], ["Si", 0.0, 0.3333, 0.1653], ["C", 1.0, 0.5, 0.1789], ["C", 0.1667, 0.8333, 0.1789], ["C", 0.0, 0.0, 0.1789], ["C", 0.1667, 0.3333, 0.1789], ["C", 0.3333, 0.6667, 0.1789], ["C", 0.3333, 0.1667, 0.1789], ["C", 0.5, 0.5, 0.1789], ["C", 0.6667, 0.8333, 0.1789], ["C", 0.5, 1.0, 0.1789], ["C", 0.6667, 0.3333, 0.1789], ["C", 0.8333, 0.6667, 0.1789], ["C", 0.8333, 0.1667, 0.1789], ["Si", 1.0, 0.5, 0.2203], ["Si", 0.1667, 0.8333, 0.2203], ["Si", 0.0, 0.0, 0.2203], ["Si", 0.1667, 0.3333, 0.2203], ["Si", 0.3333, 0.6667, 0.2203], ["Si", 0.3333, 0.1667, 0.2203], ["Si", 0.5, 0.5, 0.2203], ["Si", 0.6667, 0.8333, 0.2203], ["Si", 0.5, 1.0, 0.2203], ["Si", 0.6667, 0.3333, 0.2203], ["Si", 0.8333, 0.6667, 0.2203], ["Si", 0.8333, 0.1667, 0.2203], ["C", 0.1667, 0.6667, 0.2341], ["C", 0.3333, 0.0, 0.2341], ["C", 0.1667, 0.1667, 0.2341], ["C", 0.3333, 0.5, 0.2341], ["C", 0.5, 0.8333, 0.2341], ["C", 0.5, 0.3333, 0.2341], ["C", 0.6667, 0.6667, 0.2341], ["C", 0.8333, 0.0, 0.2341], ["C", 0.6667, 0.1667, 0.2341], ["C", 0.8333, 0.5, 0.2341], ["C", 0.0, 0.8333, 0.2341], ["C", 0.0, 0.3333, 0.2341], ["H", 0.1667, 0.6667, 0.2575], ["H", 0.3333, 0.0, 0.2575], ["H", 0.1667, 0.1667, 0.2575], ["H", 0.3333, 0.5, 0.2575], ["H", 0.5, 0.8333, 0.2575], ["H", 0.5, 0.3333, 0.2575], ["H", 0.6667, 0.6667, 0.2575], ["H", 0.8333, 0.0, 0.2575], ["H", 0.6667, 0.1667, 0.2575], ["H", 0.8333, 0.5, 0.2575], ["H", 0.0, 0.8333, 0.2575], ["H", 0.0, 0.3333, 0.2575], ["Si", 0.2027, 0.2322, 0.8858], ["O", 0.9973, 0.5226, 0.7486], ["N", 0.9231, 0.7706, 0.7723], ["N", 0.6817, 0.8364, 0.6389], ["Al", 0.7867, 0.1691, 0.7006], ["O", 0.8318, 0.1685, 0.6347], ["Al", 0.9187, 0.6375, 0.7424], ["N", 0.1478, 0.3374, 0.7308], ["N", 0.9425, 0.5837, 0.8118], ["Si", 0.1496, 0.7567, 0.7], ["Al", 0.738, 0.0222, 0.8709], ["Si", 0.9932, 0.1778, 0.7258], ["Si", 0.0167, 0.9331, 0.7101], ["N", 0.8371, 0.6633, 0.6344], ["Si", 0.1034, 0.7727, 0.8998], ["N", 0.0034, 0.495, 0.9642], ["N", 0.009, 0.8456, 0.9124], ["N", 0.8494, 0.9348, 0.8754], ["Si", 0.1559, 0.6446, 0.9523], ["Al", 0.5179, 0.1863, 0.9455], ["Si", 0.2708, 0.9782, 0.8608], ["N", 0.2821, 0.8861, 0.8912], ["N", 0.1292, 0.3109, 0.6409], ["O", 0.8729, 0.3372, 0.6772], ["O", 0.1376, 0.792, 0.9641], ["Al", 0.4931, 0.7386, 0.7256], ["Si", 0.3287, 0.9349, 0.8122], ["N", 0.5593, 0.3626, 0.8459], ["Al", 0.669, 0.6543, 0.6504], ["N", 0.6699, 0.1487, 0.803], ["Al", 0.7692, 0.1397, 0.7716], ["O", 0.182, 0.3165, 0.9615], ["Al", 0.6205, 0.1557, 0.6564], ["N", 0.6651, 0.5624, 0.7964], ["N", 0.4533, 0.8948, 0.736], ["Al", 0.3248, 0.3596, 0.7225], ["N", 0.4754, 0.5118, 0.9594], ["N", 0.8633, 0.8287, 0.6884], ["N", 0.193, 0.6244, 0.6966], ["N", 0.9966, 0.9977, 0.9642], ["N", 0.3575, 0.3423, 0.9064], ["Al", 0.473, 0.0126, 0.7053], ["Si", 0.8533, 0.3494, 0.9487], ["N", 0.3487, 0.354, 0.6836], ["N", 0.6143, 0.6412, 0.8546], ["Si", 0.9681, 0.2707, 0.658], ["N", 0.1813, 0.83, 0.8353], ["Al", 0.1252, 0.874, 0.7674], ["N", 0.8513, 0.2007, 0.7371], ["Al", 0.1972, 0.4447, 0.8344], ["Al", 0.0145, 0.1567, 0.9462], ["Al", 0.1962, 0.1886, 0.6623], ["N", 0.6445, 0.8928, 0.8399], ["N", 0.6281, 0.0202, 0.6841], ["Al", 0.3809, 0.5291, 0.6635], ["O", 0.1864, 0.7416, 0.7751], ["N", 0.0798, 0.8196, 0.7269], ["Si", 0.3601, 0.7921, 0.7652], ["N", 0.1575, 0.827, 0.6351], ["Al", 0.8338, 0.5034, 0.6584], ["N", 0.5143, 0.0215, 0.9606], ["O", 0.9882, 0.653, 0.8747], ["Al", 0.5985, 0.2134, 0.8331], ["N", 0.6686, 0.3357, 0.6392], ["Al", 0.8509, 0.9619, 0.6628], ["Al", 0.4828, 0.6975, 0.8424], ["Si", 0.7081, 0.2224, 0.8967], ["O", 0.7235, 0.1885, 0.8621], ["N", 0.5006, 0.4993, 0.6368], ["Al", 0.4741, 0.6807, 0.9475], ["N", 0.4849, 0.988, 0.6366], ["Si", 0.0579, 0.6492, 0.8411], ["O", 0.1876, 0.3163, 0.8584], ["Al", 0.5056, 0.3373, 0.8849], ["Al", 0.3256, 0.4908, 0.779], ["Si", 0.6237, 0.9652, 0.8069], ["Si", 0.3366, 0.7593, 0.896], ["Al", 0.5019, 0.3404, 0.6619], ["O", 0.2985, 0.9082, 0.6868], ["N", 0.9772, 0.0159, 0.7377], ["O", 0.3583, 0.6984, 0.8659], ["N", 0.3341, 0.1663, 0.6391], ["Si", 0.5544, 0.5047, 0.8287], ["N", 0.0868, 0.511, 0.8516], ["O", 0.1493, 0.0506, 0.6902], ["N", 0.1541, 0.6455, 0.9143], ["N", 0.4338, 0.429, 0.7555], ["Si", 0.011, 0.9841, 0.8922], ["O", 0.6434, 0.8392, 0.9626], ["Al", 0.5265, 0.8406, 0.6588], ["N", 0.3969, 0.524, 0.8184], ["O", 0.7306, 0.5402, 0.7364], ["Si", 0.6115, 0.5542, 0.7598], ["N", 0.6965, 0.3325, 0.9621], ["O", 0.6938, 0.0598, 0.9074], ["O", 0.9995, 0.5037, 0.6345], ["O", 0.8715, 0.793, 0.8283], ["O", 0.8412, 0.6768, 0.965], ["N", 0.7447, 0.965, 0.7828], ["O", 0.2778, 0.004, 0.7852], ["N", 0.4193, 0.0577, 0.8393], ["Si", 0.3534, 0.3448, 0.9447], ["Si", 0.7572, 0.808, 0.8495], ["Al", 0.1538, 0.5145, 0.7291], ["N", 0.3316, 0.6269, 0.7525], ["Al", 0.0567, 0.5501, 0.7858], ["N", 0.3105, 0.6626, 0.965], ["O", 0.1449, 0.4508, 0.7957], ["N", 0.9424, 0.1446, 0.6854], ["N", 0.4341, 0.8587, 0.7995], ["N", 0.6504, 0.7213, 0.7428], ["Al", 0.3194, 0.9907, 0.6507], ["Al", 0.9833, 0.834, 0.9511], ["Al", 0.1572, 0.6466, 0.6542], ["O", 0.5138, 0.1839, 0.6859], ["Si", 0.8497, 0.6727, 0.8034], ["O", 0.4677, 0.7741, 0.9163], ["N", 0.177, 0.0628, 0.8724], ["N", 0.006, 0.6826, 0.676], ["N", 0.5259, 0.6861, 0.6875], ["N", 0.0004, 0.973, 0.6387], ["Al", 0.8189, 0.8777, 0.7607], ["N", 0.5606, 0.2293, 0.9057], ["N", 0.363, 0.2034, 0.9601], ["Si", 0.9897, 0.8043, 0.6512], ["N", 0.8687, 0.3566, 0.9109], ["Al", 0.6924, 0.6665, 0.7059], ["N", 0.3352, 0.6633, 0.6408], ["Al", 0.6629, 0.0069, 0.9456], ["Al", 0.014, 0.4922, 0.8881], ["N", 0.85, 0.1782, 0.9601], ["N", 0.0539, 0.1481, 0.9083], ["O", 0.6795, 0.5287, 0.6793]]}, "definitions": "The barrier for holes is the channel's valence edge less the insulator's, and that for electrons is the insulator's conduction edge less the channel's. By our own rule, the glass's valence edge passes over one filled level for every 20 anions, which in oxides usually puts it 0.2 to 0.7 eV under the highest, and with nitrogen can put it further. Its conduction edge passes over up to as many empty levels that are spread over fewer than ten atoms.", "run_times": ["r²SCAN and HSE06 on the channel's crystal (8 atoms): 8 s on 16 vCPUs (Intel Xeon).", "melt, quench and vibrations of the glass with PET-MAD, 6 runs (131 atoms): 1,250 to 4,583 s each on 4 vCPUs (AMD EPYC, Intel Xeon).", "r²SCAN relaxation of the glass in the DFT code, 6 runs (131 atoms): 103 to 404 s each on 16 vCPUs (AMD EPYC, Intel Xeon).", "levels of the glass in the DFT code, once with HSE06 and twice with dielectric-dependent PBE0, 6 runs (131 atoms): 139 to 274 s each on 16 vCPUs (AMD EPYC).", "melt and quench of the insulator on the channel with PET-MAD, 10 runs (301 atoms): 587 to 1,867 s each on 16 vCPUs (AMD EPYC, Intel Xeon).", "r²SCAN relaxation of the stack in the DFT code, 10 runs (397 atoms): 137 to 647 s each on 16 vCPUs (Intel Xeon)."]}